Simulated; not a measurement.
{"formula": "TlAg2ICl6", "space_group": "P1", "property": "relaxed structure and formation energy", "method": {"name": "r²SCAN+rVV10", "program": "dft"}, "notes": ["The values with spin–orbit coupling rest on a further run, with no atom moved. All the others leave it out.", "The hull is built from a list of measured and predicted phases of these elements, in the same method. Most of those were relaxed by a learned potential and then loosely by DFT, which in a few left the potential's cell as it was.", "In our tests the cohesive energies of 22 transition metals missed by 0.4 eV per atom on average, and a compound carries its elements' errors in proportion.", "Without spin–orbit coupling, which lowers free atoms of Tl, Pb, Bi and Po, the cohesive energy is too high.", "A label such as Ag1 counts that element's sites, in the structure's order.", "The formation energy is relative to hcp Tl, fcc Ag, solid I₂ and Cl₂ molecules.", "Our list of phases has no other structure of this formula, so none was compared.", "The gap of a halide in r²SCAN+rVV10 is typically 25 to 35% too narrow, by our tests."], "caution": "Some of these results are doubtful; see the notes after them.", "structure": {"cell": {"a": 6.542, "b": 7.132, "c": 7.67, "alpha": 125.56, "beta": 101.19, "gamma": 100.54}, "sites": [["Tl", "1a", 0, 0, 0], ["Ag", "1a", 0.5781, 1.0287, 0.3722], ["Ag", "1a", 0.9647, 0.6887, 0.3904], ["I", "1a", 0.4916, 0.5007, 0.0052], ["Cl", "1a", 0.1676, 0.9802, 0.3272], ["Cl", "1a", 0.2333, 0.8036, 0.7824], ["Cl", "1a", 0.3233, 0.4688, 0.2652], ["Cl", "1a", 0.6678, 0.5445, 0.754], ["Cl", "1a", 0.8217, 0.037, 0.6903], ["Cl", "1a", 0.7784, 0.2322, 0.2336]], "relaxed_in": "r²SCAN+rVV10", "before_relaxation": {"source": "a calculated one from the Alexandria database", "space_group": "P1", "cell": {"a": 7.041, "b": 7.359, "c": 7.452, "alpha": 118.58, "beta": 105.1, "gamma": 103.05}, "sites": [["Tl", "1a", 0, 0, 0], ["Ag", "1a", 0.5416, 0.9582, 0.2702], ["Ag", "1a", 0.943, 0.6928, 0.3954], ["I", "1a", 0.5158, 0.4974, 0.0173], ["Cl", "1a", 0.2013, 0.9616, 0.33], ["Cl", "1a", 0.2155, 0.8174, 0.7919], ["Cl", "1a", 0.3289, 0.4322, 0.2476], ["Cl", "1a", 0.6956, 0.5621, 0.7842], ["Cl", "1a", 0.8075, 0.0138, 0.6631], ["Cl", "1a", 0.8257, 0.2216, 0.2511]]}}, "values": {"formation_energy_eV_per_atom": -0.67, "energy_above_hull_meV_per_atom": 32, "cohesive_energy_eV_per_atom": 2.47, "band_gap_eV": 1.27, "gap_is_direct": false, "least_direct_gap_eV": 1.34, "density_g_per_cm3": 4.76, "volume_Å3_per_atom": 26.52, "magnetic_order": "none", "formation_energy_with_spin_orbit_eV_per_atom": -0.661, "band_gap_with_spin_orbit_eV": 1.2, "least_direct_gap_with_spin_orbit_eV": 1.29, "dimensions_of_bonding": 3, "is_polar": true, "nearest_neighbours_Å": {"Tl–Cl": 2.48, "I–Cl": 2.56, "Ag–Cl": 2.57}, "neighbours": {"Tl": "6 Cl at 2.48 to 2.76 Å [TlCl₆ octahedron, uneven bonds, angles 84 to 94°]", "Ag1": "4 Cl (2 at 2.57, 1 at 2.60 and 1 at 2.91 Å) and 1 I at 2.95 Å [AgCl₄I trigonal bipyramid]", "Ag2": "5 Cl (4 at 2.59 to 2.72 and 1 at 3.06 Å) and 1 I at 3.23 Å", "I": "2 Cl at 2.56 Å (178° apart) and 2 Ag at 2.95 and 3.23 Å", "Cl1 and Cl5": "2 Ag at 2.57 to 2.72 Å and 1 Tl at 2.62 to 2.63 Å", "Cl2": "1 Tl at 2.48 Å and 1 Ag at 2.71 Å (Tl–Cl–Ag 93°)", "Cl3 and Cl4": "1 I at 2.56 Å, 1 Tl at 2.74 to 2.76 Å and 1 Ag at 2.91 to 3.06 Å", "Cl6": "1 Tl at 2.55 Å and 2 Ag at 2.57 and 2.64 Å"}, "shortest_distances_of_other_pairs_Å": {"Tl–Ag": 3.76, "Ag–Ag": 3.85}, "lowest_mixture_of_other_formulas": [{"formula": "Ag3Cl4", "space_group": "P-1", "share_of_atoms": 0.467, "formation_energy_eV_per_atom": -0.66, "structure_is_by_analogy": true}, {"formula": "TlCl3", "space_group": "C2/m", "share_of_atoms": 0.4, "formation_energy_eV_per_atom": -0.939, "structure_is_from": "the Materials Project"}, {"formula": "I3Cl", "space_group": "Pmmn", "share_of_atoms": 0.133, "formation_energy_eV_per_atom": -0.137, "structure_is_by_analogy": true}], "energy_above_that_mixture_meV_per_atom": 32}, "notes_on_the_results": {"notes": ["DFT reaches this structure both by itself and after a learned potential has taken the relaxation's first steps. No distortion of lower symmetry was looked for, except any that an order of spins or orbitals brings, so the crystal may be unstable against one.", "The crystal's relaxation moved far from the starting structure.", "Through its 6 Cl, Tl shares edges with 2 Ag, and corners with 5 Ag. Through its 4 Cl, Ag1 shares corners with 4 Tl and 3 Ag (Ag–Cl–Ag 93 to 136°). Through its 5 Cl, Ag2 shares edges with 2 Tl, and corners with 1 Tl and 3 Ag (Ag–Cl–Ag 93 to 136°). That count leaves out I.", "No moments survive from a start with parallel spins.", "The band gap is indirect, from the zone-boundary point k = (0, 0.5, −0.5) to a point near k = (0.17, 0.1, −0.19). The least direct gap lies at a point near k = (0.11, 0.07, −0.13). Here k is in the reciprocal axes of the conventional cell."], "on_the_method": {"known_error": "On compounds with a large volume per atom in our tests, it missed measured formation enthalpies by 0.06 eV per atom and volumes by 1.7% on average. Its competing phases and elements may have used any of our builds. Put on one zero, their energies agreed within 0.13 meV per atom in nine of ten, but about one magnetic run in fifty ended in another state."}}, "run_times": {"relaxation_and_ground_state": ["The learned potential PET-MAD, first guess at the structure, which DFT may not use (10 atoms): 14 s on 4 vCPUs (AMD EPYC).", "r²SCAN+rVV10 single point, 3 runs (10 atoms): from 11 s (36 k-points, spin-polarised) to 23 s (150 k-points) on 16 vCPUs (Intel Xeon), summing to 48 s.", "r²SCAN+rVV10 single point (10 atoms, 3×3×3 k-mesh): 17 s on 4 vCPUs (Intel Xeon).", "r²SCAN+rVV10 relaxation, 3 runs (10 atoms): from 7 s (3×3×3 k-mesh, 2 steps) to 18 s (36 k-points, 8 steps) on 16 vCPUs, summing to 37 s.", "r²SCAN+rVV10 single point with band energies, 3 runs (10 atoms, 40 k-points): from 7 s (bands at 45 k-points) to 17 s (bands at 155 k-points) on 16 vCPUs (Intel Xeon), summing to 38 s.", "r²SCAN+rVV10 single point with band energies (10 atoms, 40 k-points, bands at 15 k-points): 27 s on 4 vCPUs (Intel Xeon).", "r²SCAN+rVV10+SOC single point with band energies (10 atoms, 3×3×3 k-mesh, bands at 14 k-points): 8 s on 16 vCPUs (AMD EPYC).", "Together these used 39 vCPU-minutes."]}}